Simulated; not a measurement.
{"series": "Wet etching by HF, with 1 further water molecule: In(OH)₂(H₂O) bound to an element of group V", "what_changes": "the group that leaves", "about": "These values are gathered from the members' own records, and the series may have further members that aren't given here. A pair of members is compared in the methods that have both. The methods disagree on it if two put it in opposite orders, each by more than any stated margin, and it's otherwise too close to tell if one is within that margin. Signs are counted likewise. A percentage is null where the mean size is within the margin. Agreement between methods doesn't show that they're right.", "quantities": [{"quantity": "the free-energy barrier at 25 °C, in kJ/mol, as the largest rise from the separate reactants, their complex or an intermediate", "methods_and_checks": ["Each cluster is a free molecule, whose name gives the bond that breaks after a dash, or as atoms 1 and 2 of its SMILES, and one step's rate isn't a film's etch rate. The functionals' values are def2-TZVPD single points by PySCF 2.15.1, in SMD water unless another continuum is named, on B3LYP-D4's structures, which a learned potential proposed, and with B3LYP-D4's vibrations. Any CCSD(T) is Psi4 1.11's DLPNO, with MP2's correction to the basis limit and ωB97M-V's solvation. The separate reactants are the cluster alone, and the etchant with its waters, each at 1 mol/L but for water, which is pure. Every method's barrier is along the path whose top is the lowest found by ωB97M-V, though it may start from a minimum beside that path, and every method's highest free energy is on that same path, which needn't be the lowest by the other methods. These calculations missed their check against measurements. ωB97M-V's barriers are 13 kJ/mol (17%) off on average for molecules in water, and order 49 of 53 clearly different pairs rightly, but its differences are about as far off as the measured ones are large. Against films' etch rates it's 27 kJ/mol (30%) off for Si, Ge and their compounds, and 44 (54%) too low for metals' oxides. It orders only 24 of 35 clear pairs of films rightly, and wrongly makes nitride faster than silica in dilute HF, and Ge slower than Si in H₂O₂.", "A metal starts with at most four neighbours here, fewer than it has in many solids, and so may react far more easily than its film. Its levels include its uptake of water, which is taken to be fast, so they aren't like for like with a nonmetal's. It can take up only the case's own few waters, which it shares with any second metal, so it may still have too few."], "members": [{"member": "In(OH)₂(H₂O)–PH₂", "note": "Binding first.", "ωB97M-V": 95.7, "r²SCAN-D4": 86.2, "LC-ωPBE-D3(BJ)": 78.3, "CCSD(T)": 97.4, "ωB97M-V in C-PCM": 100.5}, {"member": "In(OH)₂(H₂O)–AsH₂", "note": "Binding first.", "ωB97M-V": 103.6, "PBE0-D3(BJ)": 93.0, "r²SCAN-D4": 93.2, "LC-ωPBE-D3(BJ)": 81.8, "CCSD(T)": 109.2, "ωB97M-V in C-PCM": 115.0}]}, {"quantity": "the path's highest free energy above the separate reactants at 25 °C, in kJ/mol", "methods_and_checks": ["Each cluster is a free molecule, whose name gives the bond that breaks after a dash, or as atoms 1 and 2 of its SMILES, and one step's rate isn't a film's etch rate. The functionals' values are def2-TZVPD single points by PySCF 2.15.1, in SMD water unless another continuum is named, on B3LYP-D4's structures, which a learned potential proposed, and with B3LYP-D4's vibrations. Any CCSD(T) is Psi4 1.11's DLPNO, with MP2's correction to the basis limit and ωB97M-V's solvation. The separate reactants are the cluster alone, and the etchant with its waters, each at 1 mol/L but for water, which is pure. Every method's barrier is along the path whose top is the lowest found by ωB97M-V, though it may start from a minimum beside that path, and every method's highest free energy is on that same path, which needn't be the lowest by the other methods. These calculations missed their check against measurements. ωB97M-V's barriers are 13 kJ/mol (17%) off on average for molecules in water, and order 49 of 53 clearly different pairs rightly, but its differences are about as far off as the measured ones are large. Against films' etch rates it's 27 kJ/mol (30%) off for Si, Ge and their compounds, and 44 (54%) too low for metals' oxides. It orders only 24 of 35 clear pairs of films rightly, and wrongly makes nitride faster than silica in dilute HF, and Ge slower than Si in H₂O₂.", "A metal starts with at most four neighbours here, fewer than it has in many solids, and so may react far more easily than its film. Its levels include its uptake of water, which is taken to be fast, so they aren't like for like with a nonmetal's. It can take up only the case's own few waters, which it shares with any second metal, so it may still have too few."], "members": [{"member": "In(OH)₂(H₂O)–PH₂", "ωB97M-V": 66.2, "r²SCAN-D4": 49.5, "LC-ωPBE-D3(BJ)": 52.5, "CCSD(T)": 74.0, "ωB97M-V in C-PCM": 65.3}, {"member": "In(OH)₂(H₂O)–AsH₂", "ωB97M-V": 72.1, "PBE0-D3(BJ)": 58.7, "r²SCAN-D4": 54.1, "LC-ωPBE-D3(BJ)": 54.4, "CCSD(T)": 83.7, "ωB97M-V in C-PCM": 79.2}]}, {"quantity": "the free energy of the whole reaction with the neutral reagent, between separate molecules with no explicit water at 25 °C, in kJ/mol", "methods_and_checks": ["Each cluster is a free molecule, whose name gives the bond that breaks after a dash, or as atoms 1 and 2 of its SMILES, and one step's rate isn't a film's etch rate. The functionals' values are def2-TZVPD single points by PySCF 2.15.1, in SMD water unless another continuum is named, on B3LYP-D4's structures, which a learned potential proposed, and with B3LYP-D4's vibrations. Any CCSD(T) is Psi4 1.11's DLPNO, with MP2's correction to the basis limit and ωB97M-V's solvation. The separate reactants are the cluster alone, and the etchant with its waters, each at 1 mol/L but for water, which is pure.", "Against eight measured equilibria, ωB97M-V's net reactions are 28 kJ/mol (109%) too favourable for the four in which HF replaces a borate's OH, and 6 (47%) off on average for the rest.", "Against the NBS tables (Wagman et al., J. Phys. Chem. Ref. Data 11, Suppl. 2, 1982), ωB97M-V in SMD hydrates a lone HF 14 kJ/mol (43%) too weakly, and a water 4 kJ/mol (16%) too strongly, which by itself makes the side with HF too high."], "members": [{"member": "In(OH)₂(H₂O)–PH₂", "ωB97M-V": -19.4, "PBE0-D3(BJ)": -7.4, "r²SCAN-D4": -18.3, "LC-ωPBE-D3(BJ)": -23.5, "CCSD(T)": -17.1, "ωB97M-V in C-PCM": -15.3}, {"member": "In(OH)₂(H₂O)–AsH₂", "ωB97M-V": -2.2, "PBE0-D3(BJ)": 9.6, "r²SCAN-D4": -1.9, "LC-ωPBE-D3(BJ)": -8.7, "CCSD(T)": 0.4, "ωB97M-V in C-PCM": 1.5}], "agreement": {"margin": 4.0, "all methods": {"on_each_member's_sign": {"agree": 1, "disagree": 1}, "on_each_pair's_order": {"agree": 1, "disagree": 0}}, "PBE0-D3(BJ) against ωB97M-V": {"on_each_member's_sign": {"agree": 1, "disagree": 0, "too_close_to_tell": 1}, "on_each_pair's_order": {"agree": 1, "disagree": 0}, "mean_difference": 11.9, "mean_absolute_difference_as_percent_of_the_mean_size": 110.2, "mean_absolute_difference_in_changes_between_members_as_percent_of_their_mean_size": 1.2}, "r²SCAN-D4 against ωB97M-V": {"on_each_member's_sign": {"agree": 1, "disagree": 0, "too_close_to_tell": 1}, "on_each_pair's_order": {"agree": 1, "disagree": 0}, "mean_difference": 0.7, "mean_absolute_difference_as_percent_of_the_mean_size": 6.5, "mean_absolute_difference_in_changes_between_members_as_percent_of_their_mean_size": 4.7}, "LC-ωPBE-D3(BJ) against ωB97M-V": {"on_each_member's_sign": {"agree": 1, "disagree": 0, "too_close_to_tell": 1}, "on_each_pair's_order": {"agree": 1, "disagree": 0}, "mean_difference": -5.3, "mean_absolute_difference_as_percent_of_the_mean_size": 49.1, "mean_absolute_difference_in_changes_between_members_as_percent_of_their_mean_size": 14.0}, "CCSD(T) against ωB97M-V": {"on_each_member's_sign": {"agree": 1, "disagree": 0, "too_close_to_tell": 1}, "on_each_pair's_order": {"agree": 1, "disagree": 0}, "mean_difference": 2.45, "mean_absolute_difference_as_percent_of_the_mean_size": 22.7, "mean_absolute_difference_in_changes_between_members_as_percent_of_their_mean_size": 1.7}, "ωB97M-V in C-PCM against ωB97M-V": {"on_each_member's_sign": {"agree": 1, "disagree": 0, "too_close_to_tell": 1}, "on_each_pair's_order": {"agree": 1, "disagree": 0}, "mean_difference": 3.9, "mean_absolute_difference_as_percent_of_the_mean_size": 36.1, "mean_absolute_difference_in_changes_between_members_as_percent_of_their_mean_size": 2.3}}}]}